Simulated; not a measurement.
{"formula": "Rh2Ge3Se3", "space_group": "R-3", "property": "point defect", "of": {"defect": "Ge vacancy", "site": ["Ge", "18f", 0.0106, 0.174, 0.8391]}, "method": {"name": "DD-RSH-CAM supercell at one k-point, with the atoms held where r²SCAN left them after a search in PBEsol, and corrected for its size", "program": "VASP 6.6.1, with our DFT code for the band gap and the permittivities, our DFT code for the step to the valence-band top, and pydefect 0.10.1 for the correction", "known_error": "This sort of defect wasn't checked systematically, but donors' levels deeper than 0.1 eV were 0.4 eV from measured ones on average, and anion vacancies' 0.2 eV. Any check of this hybrid's levels against measurement, here or in the notes, used r²SCAN's step from the supercell's highest filled level to the valence-band top. None was repeated with the hybrid's own step, which is used here. That step is calculated in our DFT code, and is taken to be the same in VASP."}, "notes": ["This method has missed carriers that trap themselves on low-spin Co in its oxides, so it may miss one on Rh here, and a level near a band edge may in truth be deeper.", "Each charge's spin was chosen at a k-point that splits degenerate levels, and in PBEsol unless another came close there, so a higher one may be the true one."], "values": {"host_band_gap_eV": 0.88, "stable_charges": [0, -1, -2], "further_charges_may_be_stable": true, "transition_levels": [{"charges": "0/-1", "above_valence_band_eV": null, "below_conduction_band_eV": null}, {"charges": "-1/-2", "above_valence_band_eV": 0.17, "below_conduction_band_eV": 0.71}]}, "structure": {"cell": {"a": 12.125, "c": 14.93}, "sites": [["Rh", "6c", 0, 0, 0.2469], ["Rh", "18f", 0.0011, 0.4973, 0.2491], ["Ge", "18f", 0.0106, 0.174, 0.8391], ["Ge", "18f", 0.0587, 0.6036, 0.106], ["Se", "18f", 0.0242, 0.1866, 0.3338], ["Se", "18f", 0.0509, 0.597, 0.5966]], "relaxed_in": "r²SCAN", "starting_structure": "a calculated one from the Materials Project"}, "ground_state": {"method": "r²SCAN", "program": "our DFT code", "energy_above_hull_meV_per_atom": 0, "magnetic_order": "none"}, "notes_on_the_results": {"notes": ["Charges from +2 to −4 were calculated, in a supercell of 64 atoms whose images lie 12.1 Å apart. There, at one mean-value k-point, away from Γ, VASP relaxed 21 defect structures with PBEsol, and then, with r²SCAN, the best at each charge that the defect held. A relaxation stops, often at its first step in the second functional, once it is predicted to gain under 4 meV more in the first or 8 meV in the second, and that gain is counted. One that runs out of steps may have up to 50 meV left. The size correction (after Kumagai and Oba) uses a static permittivity of 22. Of two sites it is on the one that is lowest at a charge of 0, by 0.29 eV in PBEsol. Its other charges were started only there, and on another site its levels may differ.", "VASP then ran DD-RSH-CAM on five of the defect's structures and on the perfect cell, with the atoms held. Those are the states that were stable in r²SCAN or might become so, and the hybrid hasn't tested any other charge. The valence-band top is the perfect cell's highest level, moved by DD-RSH-CAM's own step from its k-point to the true top, and the gap of 0.9 eV is DD-RSH-CAM's by our DFT code. The step from the perfect cell's highest filled level to the valence-band top is 0.67 eV, by two DD-RSH-CAM runs in our DFT code on r²SCAN's structures: the perfect supercell at its one k-point, and the crystal's own cell on a k-mesh. Having only one k-point shifts that level, usually downwards through the exact exchange, and counting the step from it cancels that error. DD-RSH-CAM's share of exact exchange falls from 100% at short range to 6% at long range, which is the inverse of the crystal's electronic permittivity, and is half way between at 0.4 Å. Where a band edge is made of d levels whose shell isn't full, DD-RSH-CAM's gap can be far too wide: by 1 to 3 eV in the monoxides from MnO to NiO (Liu et al., 2020, J. Phys.: Condens. Matter 32, 015502). In our tests it is 0.7 eV too wide in TiO₂, whose shell is empty, and in LiCoO₂, whose cobalt has no moment, it is 6.5 eV where HSE06 gives 4.2.", "As the Fermi level rises through the gap, the defect's charge goes from 0 to −1, then −2. (0/−1) isn't settled: at a charge of 0, a further hole may well be held like the one before it, but this method can't show by how much. (−1/−2) lies 0.17 eV above the valence-band top and 0.71 eV below the conduction-band bottom. It isn't known whether the defect can turn positive.", "Counting from the valence-band top, the study from r²SCAN's energies, in HSE06's gap of 1.0 eV, has (0/−1) at 0.02 eV; (−1/−2) at 0.33 eV; (−2/−4) at 0.88 eV. That puts (0/−1) 0.95 eV, (−1/−2) 0.65 eV and (−2/−4) 0.09 eV below HSE06's conduction-band bottom. Not all of that study's levels are settled.", "At a charge of −1, with one unpaired electron and 75% of the atoms' spin on one Rh, its 2 nearest Rh (at first 2.39 to 2.42 Å away) move about 0.05 Å outwards, and its 2 nearest Se (at first 2.52 to 2.69 Å away) move by up to 0.1 Å outwards and 0.2 Å inwards. At a charge of −2, with two unpaired electrons and 76% of the atoms' spin on two Rh, its 2 nearest Rh (at first 2.39 to 2.42 Å away) move about 0.05 Å outwards, and its 2 nearest Se (at first 2.52 to 2.69 Å away) move by up to 0.1 Å outwards and 0.2 Å inwards.", "These further numbers aren't settled. By DD-RSH-CAM's own states, at 0, −1, −2, −3 and −4, (0/−1) lies 0.14 eV inside the valence band.", "The remaining notes are on the crystal's structure and ground state.", "At its size, the gap in r²SCAN is typically 20 to 40% too narrow, by our tests, and can be under half the real one."]}, "run_times": {"this_property": ["Our DFT code, r²SCAN DFPT permittivity and Born charges with their ground state (32 atoms, 54 k-points, further k-points of its own for the field's response): 4.1 min on 16 vCPUs (AMD EPYC).", "Our DFT code, RPA@r²SCAN dielectric matrix at one q-point with its ground state (32 atoms, 1 k-point, 2,643 empty bands, 100 eV screening cutoff): 2.4 min on 16 vCPUs (AMD EPYC).", "Our DFT code, DD-RSH-CAM single point, 2 runs (32 atoms, 32 k-points): 6.4 to 7.0 min each on 32 vCPUs (AMD EPYC).", "Our DFT code, DD-RSH-CAM's screened stand-in single point with band energies (32 atoms, 32 k-points, bands at 1 k-point): 7.0 min on 32 vCPUs (AMD EPYC).", "Our DFT code, r²SCAN single point (32 atoms, 3×3×3 k-mesh): 26 s on 4 vCPUs (AMD EPYC).", "Our DFT code, HSE06 single point with band energies (32 atoms, 32 k-points, bands at 1 k-point): 5.1 min on 32 vCPUs (AMD EPYC).", "Our DFT code, HSE06 single point (32 atoms, 32 k-points): 3.8 min on 32 vCPUs (AMD EPYC).", "Our DFT code, r²SCAN single point with band energies (32 atoms, 32 k-points, bands at 4 k-points): 14 s on 16 vCPUs (AMD EPYC).", "Our DFT code, r²SCAN DFPT Γ-point phonons, permittivity and Born charges with their ground state (32 atoms, 54 k-points, further k-points of its own for the field's response): 10 min on 16 vCPUs (AMD EPYC).", "pydefect, finite-size charge corrections, 27 runs: 2 to 3 s each on 4 vCPUs, summing to 61 s.", "Our DFT code, DD-RSH-CAM single point of the perfect supercell for the step to the valence-band top (64 atoms, 1 k-point): 25 s on 16 vCPUs (Intel Xeon).", "Our DFT code, DD-RSH-CAM single point with band edges for the step to the valence-band top (32 atoms, 27 k-points): 53 s on 16 vCPUs (Intel Xeon).", "Its runs, timed or not, include those on the perfect crystal, and the semilocal search for the defect's structures."]}}